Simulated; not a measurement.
{"formula": "CaPtIn", "space_group": "Pnma", "property": "surface energy and work function", "of": {"face": "(1 0 0)", "termination": "Ca, with In at 0.86 Å beneath it as cut"}, "method": {"name": "r²SCAN on a slab", "program": "dft", "known_error": "In our r²SCAN tests, work functions were 0.2 eV too low on average and up to 0.7 (37 faces of 16 crystals), and five elements' mean surface energies within 21% of measurement; compounds' are untested."}, "notes": ["The surface stress is rough: in our test on one face of a metal, it went from 0.8 to 1.9 N/m with the mesh and the thickness.", "The slab is bare and stoichiometric. A learned potential (PET-OMat) chose its cut and starting positions, from which r²SCAN relaxed it. A reconstruction may have been missed, and no other thickness was tried.", "The values leave out spin–orbit coupling."], "structure": {"cell": {"a": 7.289, "b": 4.398, "c": 8.379}, "sites": [["Ca", "4c", 0.0305, 0.25, 0.1773], ["Pt", "4c", 0.2688, 0.25, 0.8768], ["In", "4c", 0.1484, 0.25, 0.565]], "relaxed_in": "r²SCAN", "starting_structure": "a measured one from the Crystallography Open Database", "slab": {"atoms": 24, "thickness_A": 14.6, "surface_cell": {"a": 4.4, "b": 8.38, "gamma": 90.0}}}, "values": {"surface_energy_J_per_m2": 0.99, "work_function_eV": 2.72, "tensile_surface_stress_averaged_over_directions_N_per_m": 1.1, "outer_atoms_move_out_from_slab_middle_A": {"Ca": -0.21}}, "ground_state": {"method": "r²SCAN", "program": "dft", "energy_above_hull_meV_per_atom": 0, "magnetic_order": "none"}, "notes_on_the_results": {"notes": ["The cut breaks 16.3 Ca–In (3.35 to 3.45 Å), 10.9 Ca–Pt (3.13 Å), 5.4 Ca–Ca (3.72 Å), 5.4 In–In (3.27 Å) and 5.4 Pt–In (2.81 Å) bonds per nm², for the two new faces together."]}, "run_times": {"this_property": ["The learned potential PET-OMat, first guess at the structure, which DFT may not use (12 atoms): 11 s on 4 vCPUs (AMD EPYC).", "The learned potential PET-OMat, screening and relaxations of candidate slabs, 3 runs (at most 112 atoms): from 28 s (1 face) to 2.1 min (13 faces) on 16 vCPUs, summing to 3.3 min.", "r²SCAN relaxation in a fixed cell, 3 runs (cell with vacuum, 4 steps): from 33 s (24 atoms, 45 k-points) to 79 s (48 atoms, 20 k-points) on 16 vCPUs (AMD EPYC), summing to 2.6 min.", "r²SCAN single point, 6 runs: from 18 s (12 atoms, 819 k-points) to 83 s (24 atoms, 104 k-points, cell with vacuum) on 16 vCPUs (AMD EPYC), summing to 4.2 min.", "Together these used 2.7 vCPU-hours.", "These runs were for 3 cuts of its faces together."]}}